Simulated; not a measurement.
{"formula": "ScMgIrPd", "space_group": "P4mm", "property": "electric field gradients and quadrupole couplings", "method": {"name": "r²SCAN", "program": "our DFT code", "known_error": "These runs use's own PAW data, which differ from the ground state's."}, "notes": ["The gradients are for atoms at rest. Vzz is the tensor's principal value of largest size. A coupling is the size of eQVzz/h, for the isotope's tabulated quadrupole moment Q (Stone, IAEA, INDC(NDS)-0833, 2021).", "Spin–orbit coupling is left out, which can move the gradients at and beside Ir. In our tests it moved some heavy elements' by next to nothing, and Bi's in Bi₂Se₃ by over half."], "caution": "Some of these results are doubtful; see the notes after them.", "structure": {"cell": {"a": 3.217, "c": 6.247}, "sites": [["Sc", "1a", 0, 0, 0], ["Mg", "1a", 0, 0, 0.4856], ["Ir", "1b", 0.5, 0.5, 0.2401], ["Pd", "1b", 0.5, 0.5, 0.7329]], "relaxed_in": "r²SCAN", "starting_structure": "a calculated one from the Open Quantum Materials Database"}, "values": {"sites": {"Sc": {"Vzz_1e21_V_per_m2": 1.3, "asymmetry": 0.0, "isotope": "45Sc", "quadrupole_coupling_size_MHz": 6.9, "highest_NQR_line_MHz": 1.48}, "Mg": {"Vzz_1e21_V_per_m2": 0.21, "asymmetry": 0.0, "isotope": "25Mg", "quadrupole_coupling_size_MHz": 0.994, "highest_NQR_line_MHz": 0.298}, "Ir": {"Vzz_1e21_V_per_m2": -3.32, "asymmetry": 0.0, "Vzz_axis": "along c", "isotope": "191Ir", "quadrupole_coupling_size_MHz": 65.4, "highest_NQR_line_MHz": 32.7}, "Pd": {"Vzz_1e21_V_per_m2": -4.46, "asymmetry": 0.0, "isotope": "105Pd", "quadrupole_coupling_size_MHz": 71.1, "highest_NQR_line_MHz": 21.3}}}, "ground_state": {"method": "r²SCAN", "program": "our DFT code", "energy_above_hull_meV_per_atom": 74, "magnetic_order": "none"}, "notes_on_the_results": {"notes": ["By Löwdin's projections in our DFT code, Ir's d orbitals hold 8.32 electrons, and dxy + dx²−y² − (dxz + dyz)/2 − dz² is −0.09, with z along the axis of Vzz. These counts move charge from anions to cations, so they compare only between sites with like neighbours, and to about 0.03 electron. A positive imbalance makes Vzz more positive, but uneven p orbitals, which aren't counted, often outweigh it.", "The gradient at Pd is what is left of large parts that cancel. In our repeats of gradients over 0.3 × 10²¹ V/m² that passed our other checks, our DFT code's and VASP's sizes differed by over a quarter at 3 of 36 sites of Pd.", "The gradient at Ir is less sure than the known error says.", "At Sc, Mg and Pd, a coarser mesh of k-points may change the gradient by up to a quarter, or by 0.04 × 10²¹ V/m² where it is small."]}, "run_times": {"this_property": ["Our DFT code, r²SCAN single point with electric field gradients (4 atoms, 15,552 k-points): 1.9 min on 4 vCPUs (Intel Xeon).", "Our DFT code, r²SCAN single point with electric field gradients on a coarser k-mesh as a check (4 atoms, 5,832 k-points): 2.4 min on 4 vCPUs (Intel Xeon).", "Our DFT code, r²SCAN single point (4 atoms, 3,150 k-points): 22 s on 4 vCPUs (AMD EPYC).", "Together these used 18 vCPU-minutes."]}}